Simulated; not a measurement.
{"formula": "LaMg6Zn6", "space_group": "Immm", "property": "phonon-limited electrical resistivity", "method": {"name": "Harmonic phonons and their coupling to the electrons by linear response in r²SCAN, without spin–orbit coupling, and then the Boltzmann equation, whose result our own script scales to the converged plasma energy", "program": "dft", "known_error": "In our tests it gave 0.35 to 1.6 times the measured resistivities of 37 compounds, and typically 0.85 times."}, "notes": ["The mesh of phonons stands for a supercell 14 Å wide. The electrons' smearing of 0.4 eV, with which the phonons were calculated, can hide a weak charge-density wave. For the sums over the Fermi surface, the phonons and their coupling were interpolated onto a much denser mesh.", "The resistivity that is given without an axis is the inverse of the conductivity's mean over directions, the mean free path is a mean too, and the plasma energy a root mean square.", "In our tests on 20 superconductors, λ in r²SCAN was typically 1.5 times the value inferred from experiment."], "caution": "Some of these results are doubtful; see the notes after them.", "values": {"resistivity_300K_microohm_cm": 12, "resistivity_by_axis_300K_microohm_cm": {"a": 8.0, "b": 15, "c": 20}, "resistivity_rise_300K_percent_per_K": 0.36, "resistivity_77K_microohm_cm": 2.1, "resistivity_of_8nm_wire_along_best_of_three_axes_300K_microohm_cm": 15, "current_weighted_mean_free_path_300K_nm": 16, "drude_lifetime_300K_fs": 17, "electronic_thermal_conductivity_by_wiedemann_franz_300K_W_per_m_K": 59, "plasma_energy_eV": 4.8, "plasma_energy_by_axis_eV": {"a": 6.1, "b": 4.4, "c": 3.8}, "root_mean_square_fermi_speed_1e6_m_per_s": 0.81, "states_of_both_spins_at_fermi_level_per_eV_per_atom": 0.26, "electron_phonon_coupling_lambda": 0.25, "transport_electron_phonon_coupling": 0.25, "phonon_energy_below_which_half_of_the_transport_coupling_lies_meV": 13, "phonon_energy_below_which_half_of_the_resistivity_at_77K_lies_meV": 12}, "structure": {"cell": {"a": 5.383, "b": 9.468, "c": 9.595}, "sites": [["La", "2a", 0, 0, 0], ["Mg", "4g", 0, 0.3498, 0], ["Mg", "4h", 0, 0.2982, 0.5], ["Mg", "4i", 0, 0, 0.3469], ["Zn", "4j", 0.5, 0, 0.2223], ["Zn", "8k", 0.25, 0.25, 0.25]], "relaxed_in": "r²SCAN", "starting_structure": "a calculated one from the Alexandria database"}, "ground_state": {"method": "r²SCAN", "program": "dft", "energy_above_hull_meV_per_atom": 0, "magnetic_order": "none"}, "notes_on_the_results": {"notes": ["In μΩ cm, the resistivity is 1207 times the transport coupling, λ_tr, over the square of the plasma energy in eV, times 0.96 for how fully 300 K excites the phonons, and times 1.00 for the rest: the current favours the states that scatter least, and the bands change within kT of the Fermi level. The rise with temperature and the value at 77 K are by Ziman's formula, which at 77 K lay 10 to 80% above the full Boltzmann equation in our tests.", "The wire is a square one along a, the best of three directions at right angles, whose walls scatter every electron diffusely. Wires in other directions may differ: in our two tests on cubic metals, they gave up to 7% more in NiAl, and about twice as much in ReO₃.", "The mean free path isn't scaled to the converged plasma energy, and its convergence with the mesh for the Fermi surface wasn't checked. With an eighth of the points on the mesh for the Fermi surface, the resistivity comes out within 1%, and the wire's differs by under 1%. The full mesh's density of states is within 3% of the converged one. The phonons' own mesh wasn't refined. At q = (0, 0.5, 0.5) and q = (0.5, 0, 0.5) in the reciprocal axes of the cell that is given, where a distortion would double the primitive cell, the phonons are merely interpolated, so an instability there could be missed."]}, "run_times": {"this_property": ["r²SCAN single point (13 atoms, 45 k-points): 11 s on 4 vCPUs (Intel Xeon).", "r²SCAN single point (13 atoms, 360 k-points): 14 s on 16 vCPUs (Intel Xeon).", "r²SCAN relaxation (13 atoms, 160 k-points, 4 steps): 15 s on 16 vCPUs (Intel Xeon).", "r²SCAN DFPT electron–phonon coupling with its ground state, Boltzmann resistivity and Eliashberg equations (13 atoms, 128 k-points, 16-point q-mesh, 3,456-point fine k- and q-mesh): 56 min on 60 vCPUs (Intel Xeon).", "Together these used 57 vCPU-hours."]}}